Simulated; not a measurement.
{"formula": "Y4ZnPTe2", "space_group": "P2/m", "property": "electric field gradients and quadrupole couplings", "method": {"name": "r²SCAN+rVV10", "program": "dft", "known_error": "In our tests on 74 crystals, none a known magnet or with a U, 83 quadrupole couplings lay typically 10% from the measured ones, but small ones can be far off, and in four salts with nearly degenerate d orbitals Fe's Mössbauer splittings were mostly 1.6 to 3 times too large."}, "notes": ["The gradients are for atoms at rest. Vzz is the tensor's principal value of largest size. A coupling is the size of eQVzz/h, for the isotope's tabulated quadrupole moment Q (Stone, IAEA, INDC(NDS)-0833, 2021). A site's number counts its element's sites in the structure's order.", "Spin–orbit coupling is left out, which can move the gradients at and beside Te. In our tests it moved some heavy elements' by next to nothing, and Bi's in Bi₂Se₃ by over half.", "The gradients are those of the magnetic state, whose order, uneven filling of the orbitals or slight distortion can give a site a gradient or an asymmetry that the structure's symmetry forbids. Where it makes a site's atoms differ, the largest is given. An NQR line leaves out the hyperfine field of that order, which would split it."], "caution": "Some of these results are doubtful; see the notes after them.", "structure": {"cell": {"a": 7.339, "b": 4.12, "c": 7.361, "beta": 108.39}, "sites": [["Y", "2m", 0.2669, 0, 0.7845], ["Y", "2n", 0.2477, 0.5, 0.2238], ["Zn", "1a", 0, 0, 0], ["P", "1e", 0.5, 0.5, 0], ["Te", "1f", 0, 0.5, 0.5], ["Te", "1g", 0.5, 0, 0.5]], "relaxed_in": "r²SCAN+rVV10", "starting_structure": "a calculated one from the Alexandria database"}, "values": {"sites": {"Y1": {"Vzz_1e21_V_per_m2": -0.43, "asymmetry": 0.07}, "Y2": {"Vzz_1e21_V_per_m2": 0.84, "asymmetry": 0.86}, "Zn": {"Vzz_1e21_V_per_m2": -5.17, "asymmetry": 0.13, "Vzz_axis": "at 37° to its shortest bond (to Y)", "isotope": "67Zn", "quadrupole_coupling_size_MHz": 15.2, "highest_NQR_line_MHz": 4.56}, "P": {"Vzz_1e21_V_per_m2": 0.48, "asymmetry": 0.3}, "Te1": {"Vzz_1e21_V_per_m2": 2.94, "asymmetry": 0.57}, "Te2": {"Vzz_1e21_V_per_m2": 3.43, "asymmetry": 0.42}}}, "ground_state": {"method": "r²SCAN+rVV10", "program": "dft", "energy_above_hull_meV_per_atom": 74, "magnetic_order": "antiferromagnetic", "kind_of_order_is_decided_in_this_method": false}, "notes_on_the_results": {"notes": ["At Y1, Y2, P, Te1 and Te2, a coarser mesh of k-points may change the gradient by up to a quarter, or by 0.04 × 10²¹ V/m² where it is small.", "Where the asymmetry is near 1, Vzz's sign and axis say little.", "The remaining notes are on the crystal's structure and ground state.", "The magnetic order is undecided, since the lowest states are too close to rank with confidence. Each spin is spread over several atoms or lies between them. The spin density's absolute value adds up to 0.61 μB per formula unit, and the moments within atomic spheres, without their signs, to 0.19. The state that counts as parallel spins has a net moment of 0.43 μB per formula unit. DFT often gives a metal weak moments that the real one lacks, so this one's may not be real."]}, "run_times": {"this_property": ["r²SCAN+rVV10 single point with electric field gradients (16 atoms, 486 k-points, spin-polarised): 3.6 min on 16 vCPUs (Intel Xeon).", "r²SCAN+rVV10 single point with electric field gradients (16 atoms, 216 k-points, spin-polarised): 5.7 min on 4 vCPUs (Intel Xeon).", "Together these used 80 vCPU-minutes."]}}